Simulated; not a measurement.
{"formula": "NaAg(CN)2", "space_group": "C2/c", "property": "lattice thermal conductivity", "of": {"temperature_K": 300}, "method": {"name": "the phonons' Boltzmann equation with three-phonon, four-phonon and isotope scattering, and wave-like tunnelling between branches, on forces from r²SCAN", "program": "The DFT code, phono3py 4.13 and FourPhonon 1.3, with our own scripts for the force constants", "known_error": "In our tests near 300 K, some in PBEsol, crystals that were too anharmonic for this method or had imaginary modes came out at 0.3 to 4 times the measured value."}, "notes": ["Wavevectors q are in the reciprocal axes of the conventional cell.", "The remaining notes are on the crystal's structure and ground state.", "The gap in r²SCAN is typically 20 to 30% too narrow, by our tests."], "caution": "Some of these results are doubtful; see the notes after them.", "values": {"conductivity_W_per_m_K": null}, "structure": {"cell": {"a": 6.307, "b": 3.614, "c": 18.073, "beta": 86.91}, "sites": [["Na", "4e", 0, 0.642, 0.25], ["Ag", "4c", 0.25, 0.25, 0], ["C", "8f", 0.2031, 0.1758, 0.1113], ["N", "8f", 0.1781, 0.1378, 0.175]], "relaxed_in": "r²SCAN", "starting_structure": "a measured one from the Crystallography Open Database"}, "ground_state": {"method": "r²SCAN", "program": "dft", "energy_above_hull_meV_per_atom": 230, "magnetic_order": "none"}, "notes_on_the_results": {"notes": ["The conductivity isn't settled, since the calculation gives its phonons a mean width of 54.3% of their frequencies, counting none as over 100%, which is too wide for the method, whose limit is 8%. That width may be the method's error, since the crystal has stiff bonds, with phonons up to 2219 cm⁻¹, and where such bonds swing, as in a molecular ion, this method can overstate four-phonon scattering. Without four-phonon scattering, whose calculated rates are unsure once they are so high, the mean width would be 4.0%. The fitted force constants give no imaginary phonon.", "The mesh of phonons is too coarse for it. The solution itself came to 2.98 W/(m K), as a mean over directions. That and the figures below may be far off, and count as no values. In our tests, crystals that were too anharmonic mostly came out at 0.4 to 0.9 times their measured conductivities, but CuI at 4 times. The force constants were fitted to the forces in 118 randomly displaced supercells, with Born charges found by perturbation theory with r²SCAN.", "By direction, the solution came to 0.36 W/(m K) along a, 0.37 along b and 8.10 along c, and its principal values are 0.29, 0.37 and 8.26. The lowest lies 5° from a.", "The heat capacity is 1.94 MJ/(m³ K). In displacements as large as classical thermal motion's, the cubic forces are 21% of the harmonic ones. The strongest bonds set that figure, which says little of a loosely held atom. Over all the modes, most of which carry little heat, the phonons' widths are on average 54.3% of their frequencies, and would be 4.0% without four-phonon scattering. Four-phonon collisions make 63% of the scattering of those that carry the heat.", "Half of the heat is carried by phonons below 49 cm⁻¹, and nine tenths below 170, in a spectrum that reaches 2219 and whose widest gap runs from 425 to 2201. Half is carried by free paths of over 1.5 nm, in modes that hold 0.88% of the heat capacity. Half is carried by phonons that are faster than 2.9 km/s, and half by those that live longer than 0.79 ps. These medians follow whichever modes still carry the heat, so more scattering can raise them. Those figures are of the mean over directions. In the worst one, half of the heat is carried by modes that hold 3.2% of the heat capacity, and the carriers' velocities have a median component that way of 1.5 km/s, and their lifetimes a median of 0.22 ps. In the best, those are 0.03%, 3.9 km/s and 10 ps.", "By frequency, in steps of 20 cm⁻¹ from zero, the shares of the heat are 44, 2, 11, 11, 3, 5, 7, 6, 3 and 4%, with 4% above 200. By branch, counted from the lowest at each wavevector, the first 6 carry 43, 1, 0, 0, 10 and 10%, and the other 30 together 36%.", "These are the 8 modes with the largest shares of the heat on this mesh of 810 wavevectors, each with its number of equivalent wavevectors, its frequency, speed and lifetime, and their joint share: branch 1 at q = (1/9, 0, 0), ×2, 3 cm⁻¹, 6.6 km/s, 15 ps, 20.8%; branch 1 at q = (1/9, 1/15, 0), ×4, 5 cm⁻¹, 3.9 km/s, 21 ps, 17.7%; branch 1 at q = (2/9, 0, 0), ×2, 11 cm⁻¹, 4.7 km/s, 2.2 ps, 1.1%; branch 1 at q = (0, 1/15, 1/3), ×4, 11 cm⁻¹, 1.7 km/s, 3.8 ps, 0.7%; branch 2 at q = (0, 0, 1/3), ×2, 7 cm⁻¹, 1.3 km/s, 8.2 ps, 0.5%; branch 1 at q = (2/9, 1/15, 0), ×4, 12 cm⁻¹, 3.8 km/s, 0.67 ps, 0.4%; branch 5 at q = (5/9, 1/15, 0), ×4, 41 cm⁻¹, 3.2 km/s, 1.0 ps, 0.4%; branch 1 at q = (1/9, 1/15, −1/3), ×4, 13 cm⁻¹, 1.5 km/s, 3.4 ps, 0.4%. The modes nearest Γ also stand for the longer waves that the mesh misses, so their shares, and those of the lowest frequencies, depend on the mesh. The four-phonon rates are sampled at random, so the lifetime and share of a mode that is scattered mostly that way can be far off.", "It would be 61% higher without four-phonon scattering, the same with one isotope of each element, and the same by relaxation times, which treat every collision as resisting the flow. Tunnelling between modes gives 90% of it, or 2.7 W/(m K), which is left out of the shares of the heat above. In grains of 100 nm, whose walls scatter every phonon, it is 2.91 W/(m K), or 98% as much. That includes 2.7 W/(m K) of tunnelling, which was calculated again with the walls' scattering added to the modes' widths. Of the heat in those grains, tunnelling aside, half is carried below 64 cm⁻¹ and nine tenths below 185, and the lowest three branches carry 29%. With tunnelling, the conductivity within such a grain is 0.35 W/(m K) along a, 0.37 along b and 7.92 along c. Tunnelling isn't calculated again for the mean values without four-phonon scattering and with one isotope of each element, but is held at 2.7 W/(m K).", "By the fitted force constants, the lowest optical mode at Γ is 21 cm⁻¹, moving the atoms mostly along a, with 46% of its kinetic energy on N, 37% on Na and 17% on C; and the lowest mode of the waves that double the cell, at q = (0, 0, 1/2), is 9 cm⁻¹, moving the atoms mostly along b, with 49% of its kinetic energy on Ag, 21% on N, 17% on Na and 14% on C. Under 40 cm⁻¹ the fit can be off by tens of cm⁻¹, and can hide a weak instability. A mode can be low because its atoms are heavy, so these shares needn't show which atom is held most loosely.", "At 300 K its phonons are strongly damped. Heat then also shifts their frequencies, which is left out, and can change the value by a third or more. The widths and the four-phonon share may be too high, and the conductivity too low, since the crystal has stiff bonds, with phonons up to 2219 cm⁻¹, and where such bonds swing, as in a molecular ion, this method can overstate four-phonon scattering.", "In its harmonic spectrum, by frozen waves, a mode at Γ or on the zone's boundary is too soft, beside the calculation's noise, to be sure of its frequency or that it's real.", "The remaining notes are on the crystal's structure and ground state.", "The crystal's relaxation moved far from the starting structure."]}, "run_times": {"this_property": ["Drawing of randomly displaced supercells: 1 s on 4 vCPUs (Intel Xeon).", "r²SCAN single point, 120 runs: from 7 s (36 atoms, 4 k-points) to 46 s (60 atoms, 4 k-points) on 4 vCPUs, summing to 42 min.", "r²SCAN single point, 2 runs (60 atoms, 6 k-points): 7 to 11 s each on 16 vCPUs.", "r²SCAN DFPT permittivity and Born charges with their ground state (12 atoms, 80 k-points, further k-points of its own for the field's response): 15 s on 16 vCPUs (AMD EPYC).", "phono3py and FourPhonon, phonon Boltzmann transport with three-phonon scattering and randomly sampled four-phonon processes, after a fit of force constants to given forces (12 atoms, 810 three-phonon q-points): 9.5 min on 16 vCPUs (AMD EPYC).", "Together these used 5.5 vCPU-hours."]}}